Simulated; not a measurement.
{"property": "migration barrier, by several methods", "host": "SiC", "host_structure": "4H", "defect": "interstitial B", "charge": 1, "unpaired_electrons": 0, "definition": "The highest point of the lowest path that was found on which the guest can travel without end in at least one direction, counted from the defect's lowest form (a form is a relaxed local minimum), at a fixed charge and spin. As for diffusion in equilibrium, the path needn't pass through that form, though a guest that starts there has to get out of it first. The guest may take a host atom's site while that atom stays beside it (within 3.3 Å for the lowest form, unless the path has a lower one, and about 4.7 Å on the way, or 0.3 Å more in the larger cell). It leaves out the energy to form the defect, and any trapping at others. That path is r²SCAN's, for travel within the (0 0 1) plane. A rough first look in r²SCAN tried the charges +3, +1 and −1. This one was taken as the lowest of those over part of the gap. It needn't be the stable one at a given Fermi level.", "in_every_method": "The structures are r²SCAN's, in fixed supercells on the host's r²SCAN lattice, and the other methods' values are at those. A method shares the doubts of those that it builds on. There is no zero-point, thermal or spin–orbit term, and the two functionals have no added dispersion term. The values are for supercells with no spin polarisation, and a state with opposite moments on two parts of the defect can be lower. A charged cell has a uniform background, and no correction, which would nearly cancel in a barrier.", "check_against_measurements": "Only the two functionals were set against measurements of anything like this defect. The search can miss a lower form or path, which no later method would mend, and a measured barrier can include trapping or be along a harder direction.", "methods": [{"method": "r²SCAN", "program": "dft", "how": "Plane-wave PAW DFT, on the host's r²SCAN lattice, with the supercell fixed and all atoms free. Forms were relaxed from many starts and joined by climbing-image elastic bands, in r²SCAN at 420 eV, in 96 sites with one mean-value k-point. The search then went on from its low forms and hops in 400 sites with one mean-value k-point. In all it took 105 relaxations and 93 bands in r²SCAN. r²SCAN's barrier is from single points on the deciding structures, at 520 eV with 2×2×2 k-points. Those runs were made earlier, and aren't among the times below.", "known_error": "It missed 10 loosely measured barriers of interstitials, most in nitrides, by 0.43 eV on average (at worst 1.15 too low).", "barrier_eV": 0.94}, {"method": "HSE06", "program": "dft", "how": "r²SCAN's value, plus the change from r²SCAN to HSE06 in self-consistent single points, in 96 sites at 520 eV with one mean-value k-point.", "known_error": "With its own structures it did about as well as r²SCAN on those.", "barrier_eV": 1.01}, {"method": "RPA+ on r²SCAN's orbitals", "program": "dft", "how": "r²SCAN's value, plus the change from r²SCAN to exact exchange with random-phase correlation and a local short-range correction, evaluated once on r²SCAN's orbitals. That is for the whole cell of 96 sites at 500 eV, without the cores' correlation, at the one k-point (½, ½, 0).", "known_error": "It wasn't checked on this sort of defect, and was no nearer than r²SCAN to other guests' measured barriers. Another k-point moved its change by up to 0.24 eV in a test with a small gap, and by 0.03 or less in four others.", "barrier_eV": 0.88, "each_run_with_its_scf": ["10.5 minutes on 32 vCPUs, with 19 GiB", "9.8 minutes on 32 vCPUs, with 19 GiB"]}, {"method": "RPA+ on HSE06's orbitals", "program": "dft", "how": "HSE06's value, plus the change from HSE06 to exact exchange with random-phase correlation and a local short-range correction, evaluated once on HSE06's orbitals. That is for the whole cell of 96 sites at 500 eV, without the cores' correlation, at the one k-point (½, ½, 0).", "known_error": "It wasn't checked on this sort of defect, and was no nearer than r²SCAN to other guests' measured barriers. Other k-points moved its change by up to 0.05 eV in five hops in Si and Ge.", "barrier_eV": 0.9, "each_run_with_its_scf": ["12.4 minutes on 32 vCPUs, with 24 GiB", "12.3 minutes on 32 vCPUs, with 24 GiB"]}, {"method": "CCSD(T) embedded in RPA+", "program": "dft", "how": "The value in RPA+ on HSE06's orbitals, plus the change when coupled cluster with singles, doubles and perturbative triples replaces it for 50 electrons on and around 1 B, 6 C and 7 Si, in the same cell and at the same k-point. It keeps about 8 to 11 virtual natural orbitals for each occupied one, with an MP2 correction for more. The rest of the crystal stays in RPA+.", "known_error": "It wasn't checked on this sort of defect, and was no nearer than r²SCAN to other guests' measured barriers. A larger region or more virtual orbitals moved it by up to 0.03 eV in five simple closed-shell hops.", "barrier_eV": 1.02, "each_run_with_its_scf_and_rpa": ["40.3 minutes on 32 vCPUs, with 34 GiB", "26.9 minutes on 32 vCPUs, with 34 GiB"]}], "warnings_in_those_runs": {"correlation_precision": "With these settings, the correlated method runs partly below double precision."}, "structures": {"about": "r²SCAN's places in the smaller cell, in Å, of the atoms near the change, at the minimum and then at the saddle, where like atoms are paired by nearness. The saddle needn't lie beside the minimum, so the arrows needn't show a single hop, and an atom's periodic image may be nearer to the guest than the place that is shown. A star marks CCSD(T)'s region.", "unit_cell_ang": [[3.078, 0.0, 0.0], [-1.539, 2.665, 0.0], [0.0, 0.0, 10.077]], "supercell_ang": [[0.0, 0.0, 10.077], [0.0, 10.661, 0.0], [-9.233, -5.33, 0.0]], "atoms": ["B* 0.00 0.00 0.00 → 0.00 -0.95 -0.12", "C* 0.00 -1.68 0.43 → 0.00 -1.86 0.91", "C* 1.46 0.84 0.43 → 1.53 0.86 0.43", "C* -1.46 0.84 0.44 → -1.54 0.86 0.43", "Si* 0.00 -1.69 -1.49 → 0.00 -1.65 -1.85", "Si* 1.64 -0.94 1.15 → 1.68 -0.87 1.20", "Si* -1.64 -0.94 1.15 → -1.68 -0.87 1.20", "Si* 0.00 1.89 1.15 → 0.00 1.78 1.07", "Si* 1.47 0.85 -1.49 → 1.55 0.88 -1.49", "Si* -1.47 0.85 -1.49 → -1.55 0.88 -1.49", "C* 1.58 -0.91 -2.13 → 1.63 -0.85 -2.23", "C* -1.58 -0.91 -2.13 → -1.64 -0.85 -2.23", "C* 0.00 1.83 -2.13 → 0.00 1.77 -2.08", "Si* 0.00 -3.54 1.08 → 0.00 -3.66 1.18", "C 0.00 -3.53 -2.08 → 0.00 -3.51 -2.09", "C -3.11 -1.79 0.43 → -3.09 -1.78 0.43", "C 3.10 -1.79 0.43 → 3.08 -1.78 0.43"]}, "run_times": ["r²SCAN single point, in the DFT code, 2 runs (97 atoms): 8 s each on 16 vCPUs (AMD EPYC).", "HSE06 single point, in the DFT code, 2 runs (97 atoms): 24 to 29 s each on 16 vCPUs (AMD EPYC).", "RPA+ single point on r²SCAN's orbitals, in the DFT code, 2 runs (97 atoms): 588 to 630 s each on 32 vCPUs (AMD EPYC).", "RPA+ single point on HSE06's orbitals, in the DFT code, 2 runs (97 atoms): 738 to 744 s each on 32 vCPUs (AMD EPYC).", "CCSD(T) within RPA+ single point on HSE06's orbitals, in the DFT code, 2 runs (97 atoms): 1,617 to 2,421 s each on 32 vCPUs (AMD EPYC)."]}